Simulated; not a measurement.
{"formula": "Ag6SiO4(SeO4)", "space_group": "I4_1/amd", "property": "point defect", "of": {"defect": "interstitial Si"}, "method": {"name": "r²SCAN supercell at one k-point, searched from several starting structures in PBEsol, corrected for its size, and set against HSE06's band edges", "program": "VASP 6.6.1, with our DFT code for the band edges and the permittivity, and pydefect 0.10.1 for the correction", "known_error": "This sort of defect wasn't checked systematically, but donors' levels deeper than 0.1 eV were 0.4 eV from measured ones on average, and anion vacancies' 0.6 eV; formation energies were 0.5 eV off for Schottky and Frenkel pairs, nearly all in halides, and a like calculation of neutral oxygen vacancies was 0.8 eV off; those tests had no host whose gap r²SCAN closes."}, "notes": ["Charges from +4 to 0 were calculated, in a supercell of 64 atoms whose images lie 9.9 Å apart. There, at one mean-value k-point, away from Γ, VASP relaxed 18 defect structures with PBEsol, and then, with r²SCAN, the best at each charge that the defect held. A relaxation stops, often at its first step in the second functional, once it is predicted to gain under 4 meV more in the first or 8 meV in the second, and that gain is counted. One that runs out of steps may have up to 50 meV left. The size correction (after Kumagai and Oba) uses a static permittivity of 8.2 to 9.0 by axis, from our DFT code's perturbation theory with r²SCAN. That functional gives this crystal next to no gap, so the permittivity is a rough one, from a coarse k-mesh that avoids the points of high symmetry.", "The remaining notes are on the crystal's structure and ground state.", "r²SCAN puts Cu's and Ag's filled d levels too high, so such a compound's gap is typically 0.8 to 1.5 eV too narrow, and can close."], "caution": "Some of these results are doubtful; see the notes after them.", "structure": {"origin_choice": 2, "cell": {"a": 7.024, "c": 18.122}, "sites": [["Ag", "8e", 0, 0.25, 0.111], ["Ag", "16f", 0.2022, 0, 0], ["Si", "4a", 0, 0.75, 0.125], ["Se", "4b", 0, 0.25, 0.375], ["O", "16h", 0, 0.057, 0.4268], ["O", "16h", 0, 0.0577, 0.8231]], "relaxed_in": "r²SCAN", "starting_structure": "a guess, made by putting other elements into another crystal's structure, and relaxing or resizing it with learned potentials"}, "values": {"stable_charges": null, "transition_levels": null, "formation_energy_with_fermi_level_at_valence_band_top_eV": null, "formation_energy_with_fermi_level_in_mid_gap_eV": null}, "ground_state": {"method": "r²SCAN", "program": "our DFT code", "energy_above_hull_meV_per_atom": 0, "magnetic_order": "none"}, "notes_on_the_results": {"notes": ["The band edges are HSE06's, by our DFT code, 0.8 eV apart. Aligned by the mean electrostatic potential, HSE06's valence-band top lies 0.68 eV below r²SCAN's, and its conduction-band bottom 0.12 eV above r²SCAN's, whose gap is 0.01 eV with the supercell's settings. Since its bands meet or nearly do, r²SCAN's edges needn't be the same states as HSE06's, so whatever rests on them is rough. Unless it is said below, a deep level stays put while those edges move, so its depth changes by that edge's shift.", "The defect's levels aren't settled, since at a charge of +4 and 0 the whole cell rearranged. Started from the same rearrangement, the perfect supercell gains nothing that matters in PBEsol, so the rearrangement is the defect's own, and reaches too far for this cell.", "The study goes on without counting those runs of the defect, so none of the numbers below is settled. That leaves no calculated state at a charge of +4, though one there may be stable. It may lie far lower, so any formation energy below may be far too high, and any charge beyond those that were calculated is a guess. As the Fermi level rises through the gap, the defect's charge goes from +2 to +1, then 0. (+2/+1) isn't settled: at a charge of +1, no state was found that holds its electron, but with a calculated band mass of 0.88 free-electron masses that would be bound too tightly for a hydrogen-like model. (+1/0) isn't settled: at a charge of +1, no state was found that holds its electron, but with a calculated band mass of 0.88 free-electron masses that would be bound too tightly for a hydrogen-like model. It isn't known whether the defect can turn negative.", "At a charge of +2, it has 4 O at 1.57 to 1.69 Å, and one O atom has moved 2.6 Å off its site.", "Formation energy, not settled: 4.47 eV with the Fermi level in mid-gap (3.66 eV at the valence-band top and 4.87 eV or less at the conduction-band bottom), with a chemical potential, counted from the element at 0 K, of −8.12 eV for Si, in equilibrium with solid Ag₃O from the Materials Project, solid SiO₂ from the Materials Project and solid Ag₂SeO₃ from the Materials Project. By these energies the crystal can't form from O₂ at 1000 K and 1 bar (−1.10 eV for O), so the growth that needs the least of that gas is taken, whether or not it is the best.", "At a charge of +4, +2 and 0 at least one starting structure didn't settle, or rearranged the whole cell, and is left out.", "These further numbers aren't settled. Another state at a charge of 0 isn't counted, since the whole cell rearranged. If it is counted, then by r²SCAN's own states, at +2 and 0, (+2/0) lies 0.20 eV below the conduction-band bottom. With a calculated band mass of 0.88 free-electron masses, a hydrogen-like model would bind the electron at a charge of +1 by roughly 0.62 eV, though it doesn't hold for so tight an orbit.", "Only its likeliest places were calculated, so a lower one may have been missed. With so narrow a gap in r²SCAN the bands are far from parabolic, so the band mass is rough, and so is a shallow level's depth. Only the nearest neighbours are listed, so longer bonds may be left out."]}, "run_times": {"this_property": ["Our DFT code, r²SCAN single point (32 atoms, 32 k-points): 19 s on 4 vCPUs (AMD EPYC).", "Our DFT code, HSE06 single point, 2 runs (32 atoms, 32 k-points): 2.8 to 3.0 min each on 16 vCPUs (AMD EPYC).", "Our DFT code, HSE06 single point with band energies (32 atoms, 32 k-points, bands at 3 k-points): 2.7 min on 32 vCPUs (AMD EPYC).", "Our DFT code, r²SCAN single point with band energies (32 atoms, 75 k-points, bands at 4 k-points): 11 s on 16 vCPUs (AMD EPYC).", "Our DFT code, r²SCAN DFPT permittivity and Born charges with their ground state (32 atoms, 3×3×3 k-mesh): 12 min on 16 vCPUs (AMD EPYC).", "Our DFT code, r²SCAN DFPT Γ-point phonons with their ground state (32 atoms, 3×3×3 k-mesh): 43 min on 16 vCPUs (AMD EPYC).", "pydefect, finite-size charge corrections, 17 runs: 2 s each on 4 vCPUs (AMD EPYC), summing to 34 s.", "Its runs, timed or not, include those on the perfect crystal, and any on an element, but not those behind its hull of competing phases."]}}